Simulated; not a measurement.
{"formula": "CsOsF6", "space_group": "R-3m", "property": "Mössbauer parameters", "of": {"nucleus": "189Os"}, "method": {"name": "r²SCAN", "program": "dft", "known_error": "These runs use the DFT code's usual PAW data, as the ground state did."}, "notes": ["The parameters are for atoms at rest. Velocities are for the γ ray of 36.2 keV. The coupling is eQVzz, for the ground level's tabulated quadrupole moment Q of +860 mb (Stone, IAEA, INDC(NDS)-0833, 2021).", "The hyperfine field rests on the calculated magnetic order, leaves out its orbital and dipolar parts, which can be as large, and isn't given as a value. It has hardly been tested at this nucleus, and may be several times off.", "The isomer shift is against a source of ¹⁸⁹Ir, from the density at the nucleus by a straight line that is fitted to the measured shifts of 5 sites. So few sites, none of them in an alloy, make the known error itself unsure, and three of them are complex ions, which we calculated in salts of our own choice. We haven't compared this nucleus's calculated couplings with measured ones.", "Spin–orbit coupling is left out, which can move the gradients at and beside Os. In our tests it moved some heavy elements' by next to nothing, and Bi's in Bi₂Se₃ by over half.", "The gradients are those of the magnetic state, whose order, uneven filling of the orbitals or slight distortion can give a site a gradient or an asymmetry that the structure's symmetry forbids.", "The gradient at Os depends on how its open d shell is filled, which spin–orbit coupling, left out here, can change. In our tests on four salts of Fe with nearly degenerate d orbitals, the splittings were mostly 1.6 to 3 times too large.", "The remaining notes are on the crystal's structure and ground state.", "With spin–orbit coupling a gap in r²SCAN is usually too narrow, so it needn't be nearer the real one than the gap without.", "The magnetic orders were compared without spin–orbit coupling, which is strong on Os, and can change which is lowest.", "r²SCAN can choose the wrong magnetic order, or give one to a crystal that really has none."], "caution": "The crystal's structure or ground state is in some doubt; see the notes after the results.", "structure": {"cell": {"a": 8.017, "c": 8.016}, "sites": [["Cs", "3a", 0, 0, 0], ["Os", "3b", 0, 0, 0.5], ["F", "18h", 0.11, 0.89, 0.6388]], "relaxed_in": "r²SCAN", "starting_structure": "a calculated one from the Alexandria database"}, "values": {"sites": {"Os": {"isomer_shift_mm_per_s": 0.21, "quadrupole_coupling_mm_per_s": -1.45, "Vzz_1e21_V_per_m2": -2.03, "asymmetry": 0, "Vzz_axis": "along c", "contact_hyperfine_field_T": null}}}, "ground_state": {"method": "r²SCAN", "program": "dft", "energy_above_hull_meV_per_atom": 0, "magnetic_order": "antiferromagnetic"}, "notes_on_the_results": {"notes": ["At Os the calculation gives a contact hyperfine field of size 134.1 T.", "By Löwdin's projections in the DFT code, Os's d orbitals hold 5.36 electrons, and dxy + dx²−y² − (dxz + dyz)/2 − dz² is +0.01, with z along the axis of Vzz. These counts move charge from anions to cations, so they compare only between sites with like neighbours, and to about 0.03 electron. A positive imbalance makes Vzz more positive, but uneven p orbitals, which aren't counted, often outweigh it.", "The remaining notes are on the crystal's structure and ground state.", "Without a U, the gap in r²SCAN of a compound with moments on an open d shell can be several times too narrow."]}, "run_times": {"this_property": ["r²SCAN single point with electric field gradients (16 atoms, 175 k-points, spin-polarised): 32 s on 4 vCPUs (Intel Xeon).", "r²SCAN single point (16 atoms, 175 k-points, spin-polarised): 9 s on 16 vCPUs (AMD EPYC).", "Together these used 4.5 vCPU-minutes."]}}